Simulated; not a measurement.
{"formula": "KNaFeBr4", "space_group": "P2_1", "property": "band gap", "method": {"name": "HSE06, without phonons or spin–orbit coupling", "program": "dft", "known_error": "In our tests on 44 magnetic insulators of 3d metals, HSE06 missed the measured gap, mostly an edge of absorption, by 0.7 eV on average, and was usually too wide."}, "notes": ["Whether the gap is direct is judged in the zone of the magnetic cell, which is twice as large as the crystal's primitive cell and folds its bands.", "Excitations within a partly filled d shell can absorb light far below this gap.", "The remaining notes are on the crystal's structure and ground state.", "r²SCAN+U+rVV10 can choose the wrong magnetic order, or give one to a crystal that really has none.", "With a U, an order of the d orbitals can distort a crystal far more than it really does."], "structure": {"cell": {"a": 7.057, "b": 7.308, "c": 8.542, "beta": 106.63}, "sites": [["K", "2a", 0.2397, 0, 0.0592], ["Na", "2a", 0.229, 0.9954, 0.5608], ["Fe", "2a", 0.235, 0.4679, 0.3264], ["Br", "2a", 0.0087, 0.7299, 0.2673], ["Br", "2a", 0.0229, 0.7233, 0.7297], ["Br", "2a", 0.4224, 0.4426, 0.1256], ["Br", "2a", 0.4535, 0.3849, 0.5933]], "relaxed_in": "r²SCAN+U+rVV10 (U = 2.5 eV on Fe)", "starting_structure": "a calculated one from the Alexandria database"}, "values": {"band_gap_eV": 3.62, "gap_type": "indirect, but nearly direct", "least_direct_gap_eV": 3.65, "sizes_of_the_largest_moments_within_atomic_spheres_μB": {"Fe": 3.53}}, "ground_state": {"method": "r²SCAN+U+rVV10", "program": "dft", "energy_above_hull_meV_per_atom": 56, "band_gap_eV": 2.95, "magnetic_order": "antiferromagnetic"}, "notes_on_the_results": {"notes": ["The remaining notes are on the crystal's structure and ground state.", "The crystal's relaxation began in space group P2_1/m with 14 atoms in the primitive cell, and didn't keep that symmetry."]}, "run_times": {"this_property": ["HSE06 single point with band energies (28 atoms, 12 k-points, bands at 9 k-points, spin-polarised): 3.7 min on 32 vCPUs (Intel Xeon)."]}}